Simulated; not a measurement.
{"formula": "Ca3B2S6", "space_group": "C2/c", "property": "Seebeck coefficient against doping and temperature", "of": {"carriers": "electrons"}, "method": {"name": "Boltzmann equation at a constant relaxation time, on HSE06's bands with spin–orbit coupling, as our own script fitted them to its levels and r²SCAN's", "program": "The DFT code and BoltzTraP2 26.3.1", "known_error": "In our only tests with gaps over 1 eV in r²SCAN, on three oxides and TiCoSb, whose gaps reach 2.2 eV, it fell short of all 14 measured coefficients, typically by a third. Our checks add no k-points between the lines that a note describes, so a value can occasionally be off by several times what they show, above all where many bands cross near an edge, as in a supercell."}, "notes": ["Each mass is that of one parabolic band with as many electrons and the same conductivity or Seebeck coefficient.", "The values without an axis are for grains of all orientations side by side. In so low a symmetry the axes are the conductivity's principal ones, which are found anew at each doping and temperature.", "While one sign of carrier conducts, the coefficient depends on how the relaxation time changes with energy, and not on its length. The second set of values has scattering in proportion to the density of states, which in doped crystals missed measurements by more, nearly always falling short, and sometimes had the wrong sign.", "The highest power factor is sought among the dopings of 10¹⁷ to 10²¹ per cm³ that give the coefficient the carriers' own sign, and leave the Fermi level within 0.5 eV of the gap.", "Doping only moves the Fermi level in the static crystal's bands, which is crude at 10²¹ per cm³. Phonon drag and polarons are left out, and whether the crystal can be so doped or so heated isn't calculated.", "The remaining notes are on the crystal's structure and ground state.", "The gap in r²SCAN is typically 20 to 30% too narrow, by our tests."], "structure": {"cell": {"a": 9.696, "b": 6.46, "c": 14.965, "beta": 103.73}, "sites": [["Ca", "4e", 0, 0.0265, 0.25], ["Ca", "8f", 0.1627, 0.479, 0.5869], ["B", "8f", 0.1392, 0.3862, 0.8655], ["S", "8f", 0.0703, 0.1878, 0.9305], ["S", "8f", 0.1102, 0.346, 0.3941], ["S", "8f", 0.226, 0.2904, 0.7793]], "relaxed_in": "r²SCAN", "starting_structure": "a guess, made by putting other elements into another crystal's structure, and relaxing or resizing it with learned potentials"}, "values": {"net_doping_per_cm3": [1e+18, 1e+19, 1e+20, 1e+21], "seebeck_coefficient_microvolt_per_K": {"300 K": [-634, -436, -244, -83], "600 K": [-716, -517, -320, -132], "900 K": [-755, -556, -358, -164]}, "seebeck_coefficient_with_scattering_by_density_of_states_microvolt_per_K": {"300 K": [-579, -382, -196, -69], "600 K": [-680, -481, -286, -110], "900 K": [-728, -529, -332, -144]}, "seebeck_coefficient_by_axis_microvolt_per_K": {"best conducting": {"300 K": [-615, -418, -225, -70], "600 K": [-699, -500, -304, null], "900 K": [-745, -547, -350, -161]}, "second": {"300 K": [-663, -465, -271, -92], "600 K": [-729, -530, -332, null], "900 K": [-755, -557, -358, -156]}, "third": {"300 K": [-645, -448, -259, -107], "600 K": [-745, -547, -350, -161], "900 K": [-790, -592, -394, -199]}}, "conductivity_over_relaxation_time_1e18_per_ohm_m_s": {"300 K": [0.016, 0.16, 1.5, 13], "600 K": [0.013, 0.13, 1.3, 12], "900 K": [0.011, 0.11, 1.1, 10]}, "conductivity_over_relaxation_time_by_axis_1e18_per_ohm_m_s": {"best conducting": {"300 K": [0.028, 0.28, 2.6, 17], "600 K": [0.02, 0.19, 1.9, 15], "900 K": [0.016, 0.16, 1.6, 14]}, "second": {"300 K": [0.016, 0.16, 1.6, 17], "600 K": [0.016, 0.16, 1.6, 15], "900 K": [0.014, 0.14, 1.4, 13]}, "third": {"300 K": [0.004, 0.04, 0.38, 3.8], "600 K": [0.0039, 0.039, 0.38, 3.9], "900 K": [0.0039, 0.039, 0.39, 3.9]}}, "fermi_level_above_the_conduction_band_bottom_eV": {"300 K": [-0.13, -0.07, 0.0, 0.1], "600 K": [-0.31, -0.19, -0.07, 0.08], "900 K": [-0.52, -0.34, -0.16, 0.05]}, "conductivity_mass_in_electron_masses": {"300 K": [1.7, 1.8, 1.8, 2.2], "600 K": [2.1, 2.1, 2.2, 2.4], "900 K": [2.5, 2.5, 2.5, 2.7]}, "seebeck_mass_in_electron_masses": {"300 K": [3.0, 3.0, 3.0, 2.9], "600 K": [2.8, 2.8, 2.8, 2.6], "900 K": [2.5, 2.5, 2.5, 2.3]}, "highest_power_factor_over_relaxation_time_1e10_W_per_m_K2_s": {"300 K": 11, "600 K": 21, "900 K": 28}, "doping_at_that_power_factor_per_cm3": {"300 K": 3e+20, "600 K": 6e+20, "900 K": 8e+20}, "seebeck_coefficient_at_that_power_factor_microvolt_per_K": {"300 K": -154, "600 K": -171, "900 K": -180}, "gap_of_these_bands_eV": 3.18}, "ground_state": {"method": "r²SCAN", "program": "dft", "energy_above_hull_meV_per_atom": 35, "magnetic_order": "none"}, "notes_on_the_results": {"notes": ["The bands are r²SCAN's, corrected by a fit to HSE06's own levels at 34 k-points. Near the edges the fit misses a point that is left out of it by about 2 meV, on average.", "The bands have a gap of 3.18 eV, against a gap of 2.56 eV in r²SCAN with spin–orbit coupling.", "The sums count the calculated bands' states within 1.2 eV of the band edges, with BoltzTraP2's limit on the Fermi function's argument (fd._FD_XMAX) set to 60. For the second set, our script finds the mean squared velocity at each energy in bins of 0.005 meV, on up to eight randomly shifted k-meshes.", "BoltzTraP2 interpolated the bands from 2,697 k-points that symmetry leaves distinct, and misses further points near the edges by about 1 meV. The crystal's lattice planes lie up to 14.5 Å apart, so each k-point near a band edge was put on a line of 16 across the zone, at right angles to those planes. As a check, the sums were repeated with lines of half as many, and with a Fourier series that is smoother from one line to the next, each time with other random shifts. That changes the given tables of Seebeck coefficients and conductivities by 1% or less, with a coefficient's size taken as at least 86 μV/K and at most 500. Any that it changes by over 5%, or doesn't give, is null, as is an axis's coefficient wherever its conductivity is. So is any mass or power factor that rests on one, or itself changes by over 10%, or whose best doping isn't settled."]}, "run_times": {"this_property": ["r²SCAN+SOC single point with band energies, 7 runs (22 atoms, 24 k-points): from 25 s (bands at 4 k-points) to 2.4 min (bands at 76 k-points) on 16 vCPUs (Intel Xeon), summing to 9.4 min.", "Gaussian-process model of a hybrid's correction to the bands, 3 runs: 2 s each on 4 vCPUs (AMD EPYC), summing to 6 s.", "HSE06+SOC single point with band energies, 2 runs (22 atoms, 9 k-points, light settings): 2.4 min (bands at 12 k-points) and 3.3 min (bands at 18 k-points) on 32 vCPUs (Intel Xeon).", "r²SCAN+SOC single point with band energies, 24 runs (22 atoms, 24 k-points): from 83 s to 6.2 min (both of those: bands at 99 k-points) on 16 vCPUs (Intel Xeon), summing to 90 min.", "BoltzTraP2, band interpolation and Boltzmann transport, 3 runs (22 atoms, 15 bands): from 18 s (1,357 irreducible k-points) to 94 s (2,697 irreducible k-points) on 4 vCPUs (AMD EPYC), summing to 3.2 min.", "Together these used 30 vCPU-hours."]}}